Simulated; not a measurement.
{"formula": "Y3Pd5Si", "space_group": "Imma", "property": "electric field gradients and quadrupole couplings", "method": {"name": "r²SCAN", "program": "our DFT code", "known_error": "In our tests on 74 crystals, 83 quadrupole couplings of various elements lay typically 10% from the measured ones, and within 25% four times in five, though small ones can be far off."}, "notes": ["The gradients are for atoms at rest. Vzz is the tensor's principal value of largest size. A coupling is the size of eQVzz/h, for the isotope's tabulated quadrupole moment Q (Stone, IAEA, INDC(NDS)-0833, 2021). A site's number counts its element's sites in the structure's order."], "caution": "Some of these results are doubtful; see the notes after them.", "structure": {"cell": {"a": 7.282, "b": 12.581, "c": 7.47}, "sites": [["Y", "4e", 0, 0.25, 0.6419], ["Y", "8h", 0, 0.05, 0.2755], ["Pd", "4c", 0.25, 0.25, 0.25], ["Pd", "16j", 0.2044, 0.1069, 0.9382], ["Si", "4e", 0, 0.25, 0.0357]], "relaxed_in": "r²SCAN", "starting_structure": "a guess, made by putting other elements into another crystal's structure, and relaxing or resizing it with learned potentials"}, "values": {"sites": {"Y1": {"Vzz_1e21_V_per_m2": 0.65, "asymmetry": 0.95}, "Y2": {"Vzz_1e21_V_per_m2": 2.05, "asymmetry": 0.29}, "Pd1": {"Vzz_1e21_V_per_m2": -7.6, "asymmetry": 0.26, "Vzz_axis": "at 22° to its shortest bond (to Si)", "isotope": "105Pd", "quadrupole_coupling_size_MHz": 121, "highest_NQR_line_MHz": 35.9}, "Pd2": {"Vzz_1e21_V_per_m2": 8.84, "asymmetry": 0.67, "Vzz_axis": "at 89° to its shortest bond (to Si)", "isotope": "105Pd", "quadrupole_coupling_size_MHz": 141, "highest_NQR_line_MHz": 39.4}, "Si": {"Vzz_1e21_V_per_m2": 0.38, "asymmetry": 0.8}}}, "ground_state": {"method": "r²SCAN", "program": "our DFT code", "energy_above_hull_meV_per_atom": 0, "magnetic_order": "none"}, "notes_on_the_results": {"notes": ["By Löwdin's projections, Pd1's d orbitals hold 9.34 electrons, and dxy + dx²−y² − (dxz + dyz)/2 − dz² is +0.11, with z along the axis of Vzz; Pd2's d orbitals hold 9.32 electrons, and dxy + dx²−y² − (dxz + dyz)/2 − dz² is −0.02, with z along the axis of Vzz. These counts move charge from anions to cations, so they compare only between sites with like neighbours, and to about 0.03 electron. A positive imbalance makes Vzz more positive, but uneven p orbitals, which aren't counted, often outweigh it.", "The gradient at Pd1 and Pd2 is what is left of large parts that cancel. In our repeats of gradients over 0.3 × 10²¹ V/m² that passed our other checks, our DFT code's and VASP's sizes differed by over a quarter at 3 of 36 sites of Pd and 12 of 55 of Pt.", "At Y1, Y2 and Si, a coarser mesh of k-points may change the gradient by up to a quarter, or by 0.04 × 10²¹ V/m² where it is small.", "Where the asymmetry is near 1, Vzz's sign and axis say little."]}, "run_times": {"this_property": ["Our DFT code, r²SCAN single point with electric field gradients, 2 runs (18 atoms): 13 s (245 k-points) and 20 s (576 k-points) on 16 vCPUs (AMD EPYC).", "Our DFT code, r²SCAN single point (18 atoms, 245 k-points): 19 s on 16 vCPUs (AMD EPYC).", "Together these used 14 vCPU-minutes."]}}